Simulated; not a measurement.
{"formula": "Ag3(NO3)2(N3)", "space_group": "Cmc2_1", "property": "relaxed structure and formation energy", "method": {"name": "r²SCAN", "program": "dft", "known_error": "On oxides and halides in our tests, it missed measured formation enthalpies by 0.07 eV per atom and volumes by 1% on average. Its competing phases and elements may have used one too. Put on one zero, their energies agreed within 0.13 meV per atom in nine of ten, but about one magnetic run in fifty ended in another state."}, "notes": ["A learned potential took the relaxation's first steps, and DFT finished it. No distortion of lower symmetry was looked for, except any that an order of spins or orbitals brings, so the crystal may be unstable against one.", "The hull is built from a list of measured and predicted phases of these elements, in the same method. Most of those were relaxed by a learned potential and then loosely by DFT, which in a few left the potential's cell as it was.", "In our tests the cohesive energies of 22 transition metals missed by 0.4 eV per atom on average, and a compound carries its elements' errors in proportion.", "A label such as Ag1 counts that element's sites, in the structure's order.", "The formation energy is relative to fcc Ag, N₂ molecules and O₂ molecules.", "Our list of phases has no other structure of this formula, so none was compared.", "r²SCAN makes azides too stable beside N₂. In our tests without dispersion, 11 metal azides all came out below their measured formation enthalpies (Gray and Waddington, 1956, Proc. R. Soc. Lond. A 235, 106), by 0.5 to 1.1 eV for each N₃ group. So an azide can seem stable though the real one would release energy by giving off N₂.", "r²SCAN puts Cu's and Ag's filled d levels too high, so such a compound's gap is typically 0.8 to 1.5 eV too narrow, and can close."], "structure": {"cell": {"a": 13.205, "b": 5.857, "c": 9.278}, "sites": [["Ag", "4a", 0, 0.0774, 0], ["Ag", "8b", 0.1374, 0.4087, 0.4387], ["N", "4a", 0, 0.2939, 0.5876], ["N", "4a", 0, 0.3234, 0.713], ["N", "4a", 0, 0.3585, 0.8378], ["N", "8b", 0.1979, 0.1288, 0.1697], ["O", "8b", 0.1122, 0.1676, 0.2238], ["O", "8b", 0.2016, 0.0614, 0.0399], ["O", "8b", 0.2235, 0.3416, 0.7399]], "relaxed_in": "r²SCAN", "before_relaxation": {"source": "a measured one from the Crystallography Open Database", "space_group": "Cmc2_1", "cell": {"a": 13.351, "b": 5.871, "c": 9.397}, "sites": [["Ag", "4a", 0, 0.0747, 0], ["Ag", "8b", 0.1423, 0.413, 0.4462], ["N", "4a", 0, 0.3006, 0.5873], ["N", "4a", 0, 0.3339, 0.7104], ["N", "4a", 0, 0.367, 0.8406], ["N", "8b", 0.1926, 0.1334, 0.1721], ["O", "8b", 0.1112, 0.1627, 0.2356], ["O", "8b", 0.1907, 0.0875, 0.0409], ["O", "8b", 0.2276, 0.352, 0.74]]}}, "values": {"formation_energy_eV_per_atom": -0.05, "energy_above_hull_meV_per_atom": 168, "cohesive_energy_eV_per_atom": 3.59, "band_gap_eV": 2.45, "gap_is_direct": false, "least_direct_gap_eV": 2.47, "density_g_per_cm3": 4.53, "volume_Å3_per_atom": 12.81, "magnetic_order": "none", "dimensions_of_bonding": 3, "is_polar": true, "nearest_neighbours_Å": {"N–N": 1.18, "N–O": 1.24, "Ag–N": 2.23, "Ag–O": 2.33}, "neighbours": {"Ag1": "2 N at 2.23 and 2.32 Å (158° apart) and 4 O (2 at 2.60 and 2 at 2.69 Å) [4 more N at 3.03 to 3.07 Å]", "Ag2": "3 O (1 at 2.33, 1 at 2.47 and 1 at 2.61 Å) and 2 N at 2.38 and 2.46 Å [3 more O at 2.99 to 3.04 Å]", "N1 and N3": "1 N at 1.18 Å and 3 Ag at 2.23 to 2.46 Å", "N2": "2 N at 1.18 Å (178° apart)", "N4": "3 O (1 at 1.24, 1 at 1.26 and 1 at 1.27 Å)", "O1": "1 N at 1.26 Å and 2 Ag at 2.47 and 2.60 Å", "O2": "1 N at 1.27 Å and 2 Ag at 2.33 and 2.69 Å", "O3": "1 N at 1.24 Å and 1 Ag at 2.61 Å (N–O–Ag 131°)"}, "shortest_distances_of_other_pairs_Å": {"Ag–Ag": 3.42}, "lowest_mixture_of_other_formulas": [{"formula": "AgNO3", "space_group": "Pbca", "share_of_atoms": 0.67, "formation_energy_eV_per_atom": -0.3, "structure_is_from": "the Materials Project"}, {"formula": "N2", "space_group": "Pa-3", "share_of_atoms": 0.223, "formation_energy_eV_per_atom": -0.016, "structure_is_from": "the Materials Project"}, {"formula": "Ag3O", "space_group": "P-31m", "share_of_atoms": 0.107, "formation_energy_eV_per_atom": -0.128, "structure_is_from": "the Materials Project"}], "energy_above_that_mixture_meV_per_atom": 168}, "measured": ["Measured at an unlisted temperature: a = 13.351 Å, b = 5.871 Å and c = 9.397 Å (Angew. Chem. Int. ed., 1998; COD 1510019). The relaxed volume is 2.6% smaller. In the measured cell, the relaxed fractional coordinates put every atom within 0.22 Å of its measured place. One N atom's nearest N in the measured crystal lies at 1.24 Å, and in the relaxed one those two lie 1.18 Å apart. Either the calculation or the measurement may be at fault, since published coordinates are often much less sure than the cell."], "notes_on_the_results": {"notes": ["Through its 4 O, Ag1 shares edges with 2 N, and corners with 4 Ag (Ag–O–Ag 147 to 148°). Through its 3 O, Ag2 shares corners with 2 Ag (Ag–O–Ag 147 to 148°) and 3 N. Through its 3 O, N4 shares an edge with 1 Ag, and corners with 3 Ag.", "No moments survive from a start with parallel spins.", "The band gap is indirect, from the zone-boundary point k = (1, 0, 0) to a point near k = (0, 0.47, 0). The least direct gap lies at a point near k = (0, 0.47, 0). Here k is in the reciprocal axes of the conventional cell."]}, "run_times": {"relaxation_and_ground_state": ["r²SCAN single point (28 atoms, 32 k-points, spin-polarised): 34 s on 4 vCPUs (AMD EPYC).", "r²SCAN single point (28 atoms, 120 k-points): 12 s on 16 vCPUs (AMD EPYC).", "r²SCAN relaxation (28 atoms, 32 k-points, 8 steps): 18 s on 16 vCPUs (AMD EPYC).", "r²SCAN single point with band energies, 2 runs (28 atoms, 45 k-points): 11 s (bands at 12 k-points) and 18 s (bands at 56 k-points) on 16 vCPUs (AMD EPYC).", "Together these used 18 vCPU-minutes."]}}